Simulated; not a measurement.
{"formula": "MgZr4", "space_group": "I4/m", "property": "orbital make-up of the electronic states", "method": {"name": "r²SCAN, with Löwdin's projections of the states", "program": "our DFT code", "known_error": "In our tests on 61 crystals, our DFT code and VASP agreed within 0.05 eV on a centre and 1 point on a share nine times in ten, but another choice of orbitals often changes a share by 10 to 60% of itself, and typically moves a centre by 0.1 eV, or by 0.3 for an early metal's d and 0.7 for a metal's p."}, "notes": ["Our DFT code projects the states on free atoms' orbitals, made orthogonal by Löwdin's method, and our own script averages over energy, so counts and shares are approximate.", "A shell's centre is the mean energy of the middle 80% of its filled states, over all its element's atoms, and its marks are the means around their 10% and 90% points. Its count includes its share of the bonds, so a formally empty shell has one too.", "Energies are from the Fermi level, and states are counted down to −17 eV. A shell may have gaps between its marks, so its centre is a mean and needn't be a level. Weight in a distant band can pull a mark far out, and the centre too.", "Densities of states are of both spins, and are converged to about 5%, except beside narrow peaks and in dips. Those at the Fermi level are averaged over about 0.1 eV, so beside a steep edge they take in its tail.", "The rest of the states lies in shells that aren't named, such as most elements' outer s, or in no orbital, as between the atoms. Most metals' empty p shells aren't projected on, so their neighbours' counts and shares take in part of that weight."], "caution": "The crystal's structure or ground state is in some doubt; see the notes after the results.", "structure": {"cell": {"a": 7.227, "c": 4.385}, "sites": [["Mg", "2a", 0, 0, 0], ["Zr", "8h", 0.1891, 0.3875, 0]], "relaxed_in": "r²SCAN", "starting_structure": "a calculated one from the Alexandria database"}, "values": {"filled_shells": {"Zr 4d": {"electrons_per_atom": 3.2, "centre_eV": -1.35, "lower_mark_eV": -2.7, "upper_mark_eV": -0.3}}, "states_at_the_fermi_level_per_eV_per_atom": 0.98, "mean_states_per_eV_per_atom_in_ranges_from_the_fermi_level": {"−1.5 to 0 eV": 1.16, "−0.3 to 0 eV": 0.97, "0 to 0.3 eV": 1.13, "0 to 1.5 eV": 1.13}, "shares_at_the_fermi_level_percent": {"Zr 4d": 85, "the rest": 15}, "states_at_the_fermi_level_per_eV_per_atom_of_its_element": {"Zr 4d": 1.04}}, "ground_state": {"method": "r²SCAN", "program": "our DFT code", "energy_above_hull_meV_per_atom": 66, "magnetic_order": "ferromagnetic", "kind_of_order_is_decided_in_this_method": false}, "notes_on_the_results": {"notes": ["Within 1.5 eV of the Fermi level the density of states, per eV and atom and averaged over about 0.1 eV, is highest (1.55) at −0.90 eV. Within 1.5 eV of the Fermi level it is lowest (0.88) at the upper end of that range.", "The remaining notes are on the crystal's structure and ground state.", "The magnetic order is undecided, since the lowest states are too close to rank with confidence. DFT often gives a metal weak moments that the real one lacks, so this one's may not be real."]}, "run_times": {"this_property": ["Our DFT code, r²SCAN single point with density of states (5 atoms, 10×10×10 k-mesh, 18×18×18 k-mesh for the density of states, spin-polarised): 59 s on 16 vCPUs (AMD EPYC)."]}}